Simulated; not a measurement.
{"formula": "FeIrAs6", "space_group": "C2/m", "property": "Mössbauer parameters", "of": {"nucleus": "193Ir"}, "method": {"name": "r²SCAN", "program": "dft", "known_error": "These runs use the DFT code's usual PAW data, as the ground state did."}, "notes": ["The hyperfine field rests on the calculated magnetic order, leaves out its orbital and dipolar parts, which can be as large, and isn't given as a value. It has hardly been tested at this nucleus, and may be several times off.", "Spin–orbit coupling is left out, which can move the gradients at and beside Ir. In our tests it moved some heavy elements' by next to nothing, and Bi's in Bi₂Se₃ by over half.", "The gradients are those of the magnetic state, whose order, uneven filling of the orbitals or slight distortion can give a site a gradient or an asymmetry that the structure's symmetry forbids.", "Where the asymmetry is near 1, the signs and Vzz's axis say little.", "The remaining notes are on the crystal's structure and ground state.", "r²SCAN puts the magnetic metals Cr, Fe and Co too low in energy beside many of their compounds, so one that has been made can seem unstable, most of all where that element is among its competing phases.", "r²SCAN can give a metal moments that are too large, or that the real one lacks, and can choose the wrong order."], "caution": "The crystal's structure or ground state is in some doubt; see the notes after the results.", "structure": {"cell": {"a": 11.902, "b": 8.419, "c": 8.417, "beta": 135.02}, "sites": [["Fe", "4e", 0.25, 0.25, 0], ["Ir", "4f", 0.25, 0.25, 0.5], ["As", "4i", 0.1428, 0, 0.2955], ["As", "4i", 0.1517, 0, 0.9983], ["As", "8j", 0.0056, 0.3468, 0.6531], ["As", "8j", 0.1534, 0.3528, 0.1479]], "relaxed_in": "r²SCAN", "starting_structure": "a guess, made by putting other elements into another crystal's structure, and relaxing or resizing it with learned potentials"}, "values": {"sites": {"Ir": {"isomer_shift_mm_per_s": -0.03, "quadrupole_splitting_mm_per_s": -0.42, "Vzz_1e21_V_per_m2": -2.4, "asymmetry": 0.94, "Vzz_axis": "at 15° to its shortest bond (to As)", "contact_hyperfine_field_T": null}}}, "ground_state": {"method": "r²SCAN", "program": "dft", "energy_above_hull_meV_per_atom": 14, "magnetic_order": "antiferromagnetic"}, "notes_on_the_results": {"notes": ["The parameters are for atoms at rest. Velocities are for the γ ray of 73 keV. The splitting has the sign of eQVzz, for the ground level's tabulated quadrupole moment Q of +751 mb (Stone, IAEA, INDC(NDS)-0833, 2021).", "At Ir, a coarser mesh of k-points changes the quadrupole splitting by 0.06 mm/s.", "At Ir the calculation gives a contact hyperfine field of size 0.9 T.", "By Löwdin's projections in the DFT code, Ir's d orbitals hold 8.01 electrons, and dxy + dx²−y² − (dxz + dyz)/2 − dz² is +0.03, with z along the axis of Vzz. These counts move charge from anions to cations, so they compare only between sites with like neighbours, and to about 0.03 electron. A positive imbalance makes Vzz more positive, but uneven p orbitals, which aren't counted, often outweigh it.", "The isomer shift is against Ir metal, from the density at the nucleus by a straight line that is fitted to the measured shifts of 7 sites. So few sites make the known error itself unsure, and five of them are complex ions, which we calculated in salts of our own choice.", "The remaining notes are on the crystal's structure and ground state.", "The ground state's bands, in r²SCAN, touch or overlap only slightly, and that functional can close a real gap."]}, "run_times": {"this_property": ["r²SCAN single point with electric field gradients (32 atoms, 180 k-points, spin-polarised): 3.9 min on 16 vCPUs (Intel Xeon).", "r²SCAN single point with electric field gradients on a coarser k-mesh as a check (32 atoms, 96 k-points, spin-polarised): 3.2 min on 16 vCPUs (Intel Xeon).", "r²SCAN single point (32 atoms, 144 k-points, spin-polarised): 10 min on 16 vCPUs (Intel Xeon).", "Together these used 4.6 vCPU-hours."]}}